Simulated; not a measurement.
{"formula": "CrMn6Co5", "space_group": "Cmmm", "property": "electric field gradients and quadrupole couplings", "method": {"name": "r²SCAN", "program": "dft", "known_error": "In our tests on 74 crystals, none a known magnet or with a U, 83 quadrupole couplings lay typically 10% from the measured ones, but small ones can be far off, and in four salts with nearly degenerate d orbitals Fe's Mössbauer splittings were mostly 1.6 to 3 times too large."}, "notes": ["The gradients are for atoms at rest. Vzz is the tensor's principal value of largest size. A coupling is the size of eQVzz/h, for the isotope's tabulated quadrupole moment Q (Stone, IAEA, INDC(NDS)-0833, 2021). A site's number counts its element's sites in the structure's order.", "The gradients are those of the magnetic state, whose order, uneven filling of the orbitals or slight distortion can give a site a gradient or an asymmetry that the structure's symmetry forbids. Where it makes a site's atoms differ, the largest is given. An NQR line leaves out the hyperfine field of that order, which would split it.", "The remaining notes are on the crystal's structure and ground state.", "r²SCAN puts the magnetic metals Cr, Fe and Co too low in energy beside many of their compounds, so one that has been made can seem unstable, most of all where that element is among its competing phases.", "r²SCAN can give a metal moments that are too large, or that the real one lacks, and can choose the wrong order.", "r²SCAN's large moments on Mn made several metals' volumes over 5% too large in our tests."], "caution": "Some of these results are doubtful; see the notes after them.", "structure": {"cell": {"a": 4.058, "b": 12.169, "c": 5.752}, "sites": [["Cr", "2a", 0, 0, 0], ["Mn", "4l", 0, 0.5, 0.2576], ["Mn", "8n", 0, 0.1696, 0.253], ["Co", "2d", 0, 0, 0.5], ["Co", "4i", 0, 0.3344, 0], ["Co", "4j", 0, 0.3349, 0.5]], "relaxed_in": "r²SCAN", "starting_structure": "a calculated one from the Alexandria database"}, "values": {"sites": {"Cr": {"Vzz_1e21_V_per_m2": -0.19, "asymmetry": 0.71, "isotope": "53Cr", "quadrupole_coupling_size_MHz": 0.672, "highest_NQR_line_MHz": 0.363}, "Mn1": {"Vzz_1e21_V_per_m2": -0.37, "asymmetry": 0.35, "isotope": "55Mn", "quadrupole_coupling_size_MHz": 2.94, "highest_NQR_line_MHz": 0.862}, "Mn2": {"Vzz_1e21_V_per_m2": 0.53, "asymmetry": 0.42, "isotope": "55Mn", "quadrupole_coupling_size_MHz": 4.24, "highest_NQR_line_MHz": 1.23}, "Co1": {"Vzz_1e21_V_per_m2": 2.7, "asymmetry": 0.22, "Vzz_axis": "along c", "isotope": "59Co", "quadrupole_coupling_size_MHz": 27.4, "highest_NQR_line_MHz": 5.84}, "Co2": {"Vzz_1e21_V_per_m2": -0.79, "asymmetry": 0.49, "Vzz_axis": "along c", "isotope": "59Co", "quadrupole_coupling_size_MHz": 8.07, "highest_NQR_line_MHz": 1.69}, "Co3": {"Vzz_1e21_V_per_m2": 0.3, "asymmetry": 0.11, "Vzz_axis": "along c", "isotope": "59Co", "quadrupole_coupling_size_MHz": 3.03, "highest_NQR_line_MHz": 0.648}}}, "ground_state": {"method": "r²SCAN", "program": "dft", "energy_above_hull_meV_per_atom": 30, "magnetic_order": "ferrimagnetic"}, "notes_on_the_results": {"notes": ["By Löwdin's projections, Co1's d orbitals hold 7.88 electrons, and dxy + dx²−y² − (dxz + dyz)/2 − dz² is +0.05, with z along the axis of Vzz; Co2's d orbitals hold 7.87 electrons, and dxy + dx²−y² − (dxz + dyz)/2 − dz² is 0.00, with z along the axis of Vzz; Co3's d orbitals hold 7.87 electrons, and dxy + dx²−y² − (dxz + dyz)/2 − dz² is 0.00, with z along the axis of Vzz. These counts move charge from anions to cations, so they compare only between sites with like neighbours, and to about 0.03 electron. A positive imbalance makes Vzz more positive, but uneven p orbitals, which aren't counted, often outweigh it.", "At Cr, Mn1 and Mn2, a coarser mesh of k-points may change the gradient by up to a quarter, or by 0.04 × 10²¹ V/m² where it is small."]}, "run_times": {"this_property": ["r²SCAN single point with electric field gradients, 2 runs (12 atoms, spin-polarised): 47 s (576 k-points) and 65 s (1,344 k-points) on 16 vCPUs (AMD EPYC).", "r²SCAN single point (12 atoms, 576 k-points, spin-polarised): 1.8 min on 16 vCPUs (Intel Xeon).", "Together these used 58 vCPU-minutes."]}}